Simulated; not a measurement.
{"material": "amorphous Si₆₈Ge₂₀B₁₂ oxide", "family": "silicate glasses and oxynitrides", "design": {"base": "Si", "second": "Ge", "second_percent": 20, "third": "B", "third_percent": 12, "fourth": null, "fourth_percent": 0, "nitrogen": 0}, "nominal_atomic_percent": {"B": 4.08, "Ge": 6.8, "O": 65.99, "Si": 23.13}, "method": "One cell of this glass, which learned potentials quenched from the melt and DFT then relaxed. One cell's values scatter about the glass's. Springs kept the hot anions from pairing. So fast a quench leaves more disorder than a real glass has, and the composition may really crystallise or unmix. VASP then calculated the cells in r²SCAN+rVV10 at one k-point, without spin. A cell counts as relaxed if no force is over 0.15 eV/Å. A learned potential proposes how the ions follow a strain or a field, and directions in which it slides are pinned. That can leave one cell's modulus a fifth too high. The moduli are Voigt's averages, an upper bound. Neighbours are counted within 1.32 times the cation's usual distance to its three nearest anions, and their means are over the cations. The mean bond length averages each kind of bond's median. The formation energy is from the elements' crystals and molecules, whose runs had their own cutoff and k-meshes, with no correction. The electrons' responses are plain r²SCAN's. The spectrum is of independent electrons on a finer mesh, with the empty bands raised by HSE06's shift. Tauc's line is fitted where α is 30,000 to 100,000 per cm, and no gap is given where it ends well below the cells' lowest transitions. The index is at 633 nm, from ε∞ in a finite field, with that spectrum's dispersion.", "check_against_measurements": {"summary": "Against measurements on dense films and bulk glasses of oxides and oxynitrides, this method's mean error, and its root-mean-square error in a change, were: density 1% low and 5% (45 cases); Young's modulus 18% low and 21% (29 cases); index 1% high and 3% (34 cases); dielectric constant κ 3% low and 37% (76 cases); Tauc gap 13% low and 23% (31 cases, and 1 with no value). Over amorphous materials of all sorts, they were 1% high and 2% for 50 bond lengths, and 1% high and 13% for 53 coordination numbers. No formation energy or thermal conductivity was compared.", "properties": {"density": {"bar": "met", "least_change_taken_as_resolved": "12%"}, "Young's modulus": {"bar": "missed, with an error in a change of 21% (23% among films), against a bar of 11% and 64% for predicting no change", "least_change_taken_as_resolved": "26%"}, "refractive index": {"bar": "missed, with an error in a change of 4.1% among films, against a bar of 3.5% and 19% for predicting no change", "least_change_taken_as_resolved": "7%"}, "dielectric constant κ": {"bar": "missed, with an error in a change of 37% (45% among films), against a bar of 15% and 90% for predicting no change", "least_change_taken_as_resolved": "45%"}, "Tauc gap": {"bar": "missed, with an error in a change of 23%, against a bar of 9% and 39% for predicting no change", "least_change_taken_as_resolved": "26%"}, "mean bond length": {"bar": "missed, with an error in a change of 2.7% among films, against a bar of 2% and 22% for predicting no change", "least_change_taken_as_resolved": "4%"}, "mean coordination number": {"bar": "missed, with an error in a change of 13% (15% among films), against a bar of 10% and 69% for predicting no change", "least_change_taken_as_resolved": "17%"}}}, "atoms_in_the_cell": {"B": 4, "Ge": 7, "O": 66, "Si": 23}, "density_g_per_cm3": 2.479, "youngs_modulus_gpa": 64.944, "mean_coordination": 3.882, "mean_bond_length_angstrom": 1.625, "formation_energy_ev_per_atom": -2.678, "static_dielectric_constant": 3.942, "refractive_index": 1.487, "tauc_gap_ev": 7.13, "bulk_modulus_gpa": 36.696, "shear_modulus_gpa": 26.947, "electronic_dielectric_constant": 2.187, "hse06_gap_between_levels_at_gamma_ev": 6.597, "failures": [], "structure_from_the_learned_potential": {"cubic_cell_side_angstrom": 11.545, "positions_angstrom": {"B": [[10.184, 0.316, 3.91], [8.654, 4.725, 3.627], [10.48, 4.601, 11.256], [8.337, 10.247, 4.061]], "Ge": [[1.857, 8.805, 4.869], [7.026, 10.206, 1.561], [3.003, 9.605, 9.617], [1.426, 1.999, 6.409], [8.866, 6.349, 10.472], [4.437, 5.366, 1.252], [9.85, 6.214, 1.732]], "O": [[11.319, 0.738, 3.272], [1.439, 2.913, 4.938], [10.047, 2.004, 1.497], [2.079, 0.048, 0.868], [3.453, 4.452, 7.462], [8.554, 4.19, 4.868], [3.853, 1.738, 1.717], [6.15, 8.896, 0.878], [1.8, 6.988, 2.12], [1.285, 6.072, 7.681], [4.798, 6.777, 0.342], [2.601, 2.257, 11.01], [9.187, 0.961, 10.749], [1.454, 5.328, 4.056], [11.305, 8.143, 8.581], [2.607, 10.365, 4.845], [9.531, 10.723, 3.549], [0.052, 0.94, 6.665], [8.887, 7.847, 9.661], [6.205, 4.342, 7.811], [6.981, 6.856, 7.729], [0.662, 8.871, 3.594], [1.18, 3.259, 7.603], [1.217, 2.34, 1.714], [10.738, 4.842, 1.042], [10.002, 3.402, 10.834], [4.457, 3.792, 9.793], [7.733, 5.277, 9.695], [7.694, 2.637, 0.563], [6.804, 10.518, 7.769], [7.432, 9.721, 3.188], [3.838, 9.078, 11.054], [1.1, 8.431, 6.382], [5.817, 4.345, 1.164], [11.093, 3.47, 3.362], [11.083, 11.07, 0.297], [4.678, 6.249, 8.785], [1.185, 9.168, 0.941], [8.45, 10.426, 0.567], [9.648, 2.766, 6.865], [4.154, 10.611, 8.728], [7.979, 4.191, 2.592], [4.822, 10.883, 6.18], [5.825, 11.472, 1.741], [8.005, 10.256, 5.381], [6.001, 8.136, 9.912], [8.491, 6.489, 0.637], [2.877, 1.053, 6.255], [2.419, 8.251, 8.676], [9.414, 5.854, 3.387], [3.114, 4.567, 0.476], [2.948, 7.488, 4.466], [3.916, 5.621, 2.899], [5.074, 8.562, 7.453], [9.143, 9.213, 7.468], [9.062, 0.256, 7.292], [1.558, 10.424, 10.156], [6.164, 2.267, 2.779], [11.017, 4.681, 5.671], [9.648, 1.103, 4.891], [10.481, 5.655, 10.371], [8.838, 5.135, 7.271], [1.959, 4.524, 9.687], [10.765, 7.678, 1.752], [4.396, 0.615, 3.993], [9.896, 10.162, 9.782]], "Si": [[5.195, 8.226, 11.329], [9.62, 10.996, 11.133], [9.216, 2.265, 0.144], [0.708, 8.189, 2.112], [0.477, 4.14, 4.508], [5.684, 7.471, 8.467], [9.867, 8.835, 8.86], [6.887, 3.332, 1.79], [1.93, 4.625, 8.064], [5.222, 10.175, 7.557], [2.443, 1.606, 0.949], [3.647, 11.524, 5.289], [10.005, 1.257, 6.462], [3.045, 3.767, 10.624], [4.733, 4.664, 8.443], [1.139, 7.703, 7.835], [11.34, 2.148, 2.444], [9.538, 4.208, 6.156], [8.227, 10.449, 6.972], [2.544, 6.323, 3.398], [1.065, 10.564, 0.164], [5.057, 1.087, 2.586], [7.473, 5.352, 8.087]]}}, "structure_relaxed_by_dft": {"cubic_cell_side_angstrom": 11.472, "positions_angstrom": {"B": [[10.128, 0.296, 3.889], [8.629, 4.683, 3.648], [10.465, 4.584, 11.171], [8.264, 10.172, 4.041]], "Ge": [[1.845, 8.781, 4.841], [6.959, 10.132, 1.531], [2.963, 9.59, 9.544], [1.427, 1.962, 6.395], [8.786, 6.307, 10.441], [4.402, 5.343, 1.246], [9.8, 6.156, 1.752]], "O": [[11.257, 0.727, 3.245], [1.419, 2.855, 4.909], [9.957, 1.985, 1.477], [2.072, 0.038, 0.894], [3.425, 4.356, 7.392], [8.496, 4.159, 4.893], [3.835, 1.775, 1.667], [6.1, 8.791, 0.882], [1.794, 6.941, 2.114], [1.298, 6.036, 7.593], [4.643, 6.748, 0.289], [2.541, 2.213, 10.894], [9.116, 0.958, 10.636], [1.456, 5.286, 4.053], [11.225, 8.038, 8.551], [2.6, 10.338, 4.805], [9.465, 10.634, 3.525], [0.068, 0.883, 6.652], [8.787, 7.81, 9.64], [6.182, 4.277, 7.749], [6.928, 6.805, 7.675], [0.672, 8.856, 3.546], [1.141, 3.223, 7.578], [1.197, 2.35, 1.688], [10.711, 4.811, 1.039], [10.027, 3.371, 10.73], [4.434, 3.734, 9.733], [7.641, 5.239, 9.674], [7.664, 2.694, 0.486], [6.763, 10.411, 7.76], [7.338, 9.676, 3.169], [3.803, 9.117, 10.998], [1.075, 8.43, 6.356], [5.837, 4.407, 1.159], [10.996, 3.45, 3.353], [11.001, 11.026, 0.312], [4.62, 6.176, 8.696], [1.174, 9.087, 0.874], [8.386, 10.35, 0.545], [9.599, 2.728, 6.871], [4.109, 10.574, 8.633], [8.0, 4.14, 2.587], [4.849, 10.828, 6.1], [5.767, 11.409, 1.672], [7.938, 10.175, 5.359], [5.905, 8.096, 9.822], [8.417, 6.418, 0.682], [2.907, 1.062, 6.247], [2.407, 8.197, 8.644], [9.392, 5.817, 3.418], [3.101, 4.473, 0.506], [2.931, 7.453, 4.471], [3.913, 5.59, 2.904], [4.997, 8.498, 7.361], [9.091, 9.102, 7.408], [9.006, 0.224, 7.282], [1.521, 10.424, 10.063], [6.16, 2.268, 2.717], [10.964, 4.645, 5.672], [9.6, 1.079, 4.882], [10.418, 5.654, 10.305], [8.819, 5.11, 7.291], [1.951, 4.526, 9.63], [10.685, 7.64, 1.737], [4.378, 0.656, 3.942], [9.856, 10.088, 9.71]], "Si": [[5.114, 8.191, 11.245], [9.555, 10.93, 11.047], [9.176, 2.268, 0.094], [0.706, 8.145, 2.078], [0.474, 4.103, 4.493], [5.609, 7.412, 8.383], [9.799, 8.748, 8.813], [6.886, 3.35, 1.751], [1.911, 4.589, 8.005], [5.186, 10.109, 7.488], [2.416, 1.603, 0.928], [3.658, 0.01, 5.243], [9.951, 1.221, 6.455], [3.018, 3.725, 10.552], [4.705, 4.587, 8.37], [1.134, 7.655, 7.788], [11.251, 2.138, 2.421], [9.492, 4.173, 6.171], [8.174, 10.348, 6.944], [2.539, 6.288, 3.399], [1.05, 10.512, 0.155], [5.033, 1.111, 2.529], [7.423, 5.308, 8.058]]}}, "run_times": ["melt and quench on the learned potential PET-MAD-S 1.6 (with VASP's single points, to correct its pressure), 6 runs (97 to 100 atoms): 5,039 to 9,096 s each on 4 vCPUs (AMD EPYC).", "r²SCAN+rVV10 relaxation in VASP, 6 runs (97 to 100 atoms): 554 to 1,550 s each on 16 vCPUs (AMD EPYC, Intel Xeon).", "r²SCAN response to a field in VASP, 4 runs (97 to 100 atoms): 1,695 to 2,457 s each on 16 vCPUs (AMD EPYC).", "r²SCAN response to a field in VASP (again, by damped steps, as the Born charges had missed their sum rule) (100 atoms): 3,336 s on 16 vCPUs (AMD EPYC).", "r²SCAN+rVV10 force constants in VASP, 4 runs (97 to 100 atoms): 1,231 to 1,546 s each on 16 vCPUs (AMD EPYC).", "r²SCAN+rVV10 elastic constants in VASP, 6 runs (97 to 100 atoms): 1,417 to 2,894 s each on 16 vCPUs (AMD EPYC, Intel Xeon).", "HSE06 levels in VASP, 4 runs (97 to 100 atoms): 197 to 243 s each on 16 vCPUs (AMD EPYC).", "r²SCAN optical spectrum in VASP, 4 runs (97 to 100 atoms): 839 to 1,154 s each on 16 vCPUs (AMD EPYC)."]}